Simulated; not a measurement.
{"formula": "Li9Al4Sn5", "space_group": "P-3m1", "property": "Mössbauer parameters", "of": {"nucleus": "119Sn"}, "method": {"name": "r²SCAN", "program": "dft", "known_error": "In our tests its isomer shifts missed 27 measured ones by 0.12 mm/s on average, and its splittings were typically a quarter off, and too large for tin(II)."}, "notes": ["The parameters are for atoms at rest. Velocities are for the γ ray of 23.87 keV. The splitting has the sign of eQVzz, for the excited level's tabulated quadrupole moment Q of −132 mb (Stone, IAEA, INDC(NDS)-0833, 2021). A site's number counts its element's sites in the structure's order.", "The isomer shift is against CaSnO₃ or SnO₂, from the density at the nucleus by a straight line that is fitted to the measured shifts of 27 sites. How well it ranks similar crystals hasn't been tested.", "Spin–orbit coupling is left out, which can move the gradients at and beside Sn. In our tests it moved some heavy elements' by next to nothing, and Bi's in Bi₂Se₃ by over half."], "structure": {"cell": {"a": 4.646, "c": 18.578}, "sites": [["Li", "1a", 0, 0, 0], ["Li", "2c", 0, 0, 0.1627], ["Li", "2d", "1/3", "2/3", 0.2334], ["Li", "2d", "1/3", "2/3", 0.4112], ["Li", "2d", "1/3", "2/3", 0.5548], ["Al", "2c", 0, 0, 0.3421], ["Al", "2d", "1/3", "2/3", 0.0612], ["Sn", "1b", 0, 0, 0.5], ["Sn", "2d", "1/3", "2/3", 0.7142], ["Sn", "2d", "1/3", "2/3", 0.9067]], "relaxed_in": "r²SCAN", "starting_structure": "a calculated one from the Open Quantum Materials Database"}, "values": {"sites": {"Sn1": {"isomer_shift_mm_per_s": 1.89, "quadrupole_splitting_mm_per_s": -1.59, "Vzz_1e21_V_per_m2": 19.2, "asymmetry": 0, "Vzz_axis": "along c (towards a neighbouring Al)"}, "Sn2": {"isomer_shift_mm_per_s": 2.05, "quadrupole_splitting_mm_per_s": -0.27, "Vzz_1e21_V_per_m2": 3.21, "asymmetry": 0, "Vzz_axis": "along c (towards a neighbouring Li)"}, "Sn3": {"isomer_shift_mm_per_s": 2.02, "quadrupole_splitting_mm_per_s": -0.66, "Vzz_1e21_V_per_m2": 7.92, "asymmetry": 0, "Vzz_axis": "along c (towards a neighbouring Al)"}}, "mean_isomer_shift_mm_per_s": 2.01}, "ground_state": {"method": "r²SCAN", "program": "dft", "energy_above_hull_meV_per_atom": 112, "magnetic_order": "none"}, "notes_on_the_results": {"notes": ["At Sn2, a coarser mesh of k-points changes the quadrupole splitting by 0.02 mm/s.", "At Sn3, a coarser mesh of k-points changes the quadrupole splitting by 0.06 mm/s.", "By Löwdin's projections, Sn1's valence shell holds 1.48 s and 3.84 p electrons, of which the p orbital along the axis of Vzz holds 0.96 electrons, and the two across it 1.44 each on average; Sn2's valence shell holds 1.44 s and 3.29 p electrons, of which the p orbital along the axis of Vzz holds 1.13 electrons, and the two across it 1.08 each on average; Sn3's valence shell holds 1.38 s and 3.12 p electrons, of which the p orbital along the axis of Vzz holds 0.98 electrons, and the two across it 1.07 each on average. These counts move charge from anions to cations, so they compare only between sites with like neighbours, and to about 0.03 electron. In our tests such counts followed large changes of a gradient, but not always those of about 10%. In a few test crystals an s electron was worth about +3.6 mm/s of shift, and a p electron −0.4."]}, "run_times": {"this_property": ["r²SCAN single point with electric field gradients, 2 runs (18 atoms): 7 s (324 k-points) and 9 s (784 k-points) on 16 vCPUs (AMD EPYC).", "r²SCAN single point (18 atoms, 324 k-points): 11 s on 16 vCPUs (AMD EPYC).", "Together these used 7.2 vCPU-minutes."]}}